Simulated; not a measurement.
{"series": "Rh(CH2CHCH2)* → Rh* + CH2CHCH2* on Rh(111)", "what_changes": "the layer that covers the face", "about": "These values are gathered from the members' own records, and the series may have further members that aren't given here. A pair of members is compared in the methods that have both. The methods disagree on it if two put it in opposite orders, each by more than any stated margin, and it's otherwise too close to tell if one is within that margin. Signs are counted likewise. A percentage is null where the mean size is within the margin. Agreement between methods doesn't show that they're right.", "quantities": [{"quantity": "the top above the reactants, in eV", "methods_and_checks": ["Plane-wave PAW DFT. rev-vdW-DF2 made the structures and vibrations, from starts that learned potentials proposed, and r²SCAN+rVV10, optB88-vdW and RPBE are single points on those structures. optB88-vdW is close kin to rev-vdW-DF2, so their agreement shows little. RPBE has no dispersion, so it binds large fragments too weakly, to the slab and to each other. A star marks what is adsorbed. Energies are electronic, with no zero-point energy unless they say so. PET-MAD ran with D3 dispersion. A covered cell keeps its whole layer, and no barrier to getting through that is counted. Against 15 barriers of small molecules on Ru, Rh, Ir and NiAl, derived from measurements (three are those of functionals that match molecular beams, one of them RPBE), the mean absolute error was 0.41 eV (46% of the mean size) in rev-vdW-DF2, 0.50 (55%) in r²SCAN+rVV10, 0.35 (39%) in optB88-vdW and 0.16 (18%) in RPBE. On average rev-vdW-DF2 put the 7 from the gas 0.56 eV (77%) too low, the 5 splittings on the surface 0.29 eV (31%) too low and the 3 recombinations 0.28 eV (22%) too high. In rev-vdW-DF2, 29 differences between them of over 0.2 eV (0.87 on average) were 58% off, and 86% had the right sign. So rev-vdW-DF2 missed our pass mark (0.2 eV and 25%, with differences under 50% off and 85% right in sign). RPBE met it. Trends between faces are barely tested. No measured case had a halogen, a precursor or a large ligand, or was on Mo or a silicide. That check is of clean faces. Among spectators only two values were checked, water's binding among O on Ru and CO's barrier to burning among O on Rh (with 0.44 of a layer, against the measured 0.5), and the mean absolute error was 0.18 eV (20% of the mean size) in rev-vdW-DF2, 0.33 (37%) in r²SCAN+rVV10, 0.18 (21%) in optB88-vdW and 0.27 (30%) in RPBE. These are too few for a pass."], "members": [{"member": "none", "rev-vdW-DF2": 0.38, "r²SCAN+rVV10": 0.34, "optB88-vdW": 0.41, "RPBE": 0.82}, {"member": "O*, 12 in the cell, or 11.9 a nm²", "note": "Its own record lists doubts. ", "rev-vdW-DF2": 2.34, "r²SCAN+rVV10": 2.61, "optB88-vdW": 2.2, "RPBE": 2.29}], "agreement": {"margin": 0.05, "all methods but RPBE": {"on_each_member's_sign": {"agree": 2, "disagree": 0}, "on_each_pair's_order": {"agree": 1, "disagree": 0}}, "all methods": {"on_each_member's_sign": {"agree": 2, "disagree": 0}, "on_each_pair's_order": {"agree": 1, "disagree": 0}}, "r²SCAN+rVV10 against rev-vdW-DF2": {"on_each_member's_sign": {"agree": 2, "disagree": 0}, "on_each_pair's_order": {"agree": 1, "disagree": 0}, "mean_difference": 0.115, "mean_absolute_difference_as_percent_of_the_mean_size": 11.4, "mean_absolute_difference_in_changes_between_members_as_percent_of_their_mean_size": 15.8}, "optB88-vdW against rev-vdW-DF2": {"on_each_member's_sign": {"agree": 2, "disagree": 0}, "on_each_pair's_order": {"agree": 1, "disagree": 0}, "mean_difference": -0.055, "mean_absolute_difference_as_percent_of_the_mean_size": 6.2, "mean_absolute_difference_in_changes_between_members_as_percent_of_their_mean_size": 8.7}, "RPBE against rev-vdW-DF2": {"on_each_member's_sign": {"agree": 2, "disagree": 0}, "on_each_pair's_order": {"agree": 1, "disagree": 0}, "mean_difference": 0.195, "mean_absolute_difference_as_percent_of_the_mean_size": 18.0, "mean_absolute_difference_in_changes_between_members_as_percent_of_their_mean_size": 25.0}}}]}